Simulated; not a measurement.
{"formula": "BaPdAs2", "space_group": "Cmcm", "property": "optical response and colour of a metal", "method": {"name": "r²SCAN", "program": "dft", "known_error": "In our tests on 21 metals, its reflectance near 633 nm missed the measured one by 4 percentage points in the median, but by 19 to 28 in copper, TiN and AuAl₂, and in an earlier test by 38 in VN."}, "notes": ["The spectrum is that of independent particles, without local fields or spin–orbit coupling. The free electrons' damping isn't calculated, but taken as 0.1 eV. The transitions between bands are smeared by 0.1 eV, and their lifetimes, which would smooth peaks and dips, are left out.", "A reflectance is a flat surface's at normal incidence, and the colour is that of its mirror reflection in daylight. They and ε are means over polarisations. The film is free-standing and has that mean ε, and the sunlight is AM1.5G. The sphere is far smaller than the wavelength, and a value for a range is a mean over photon energy.", "The lowest plasmon is taken as the first energy at which ε₁ rises through zero with an ε₂ under 2, or under 5 if that zero is sharp. The strongest peak of energy loss can lie far higher. Over 8 eV ε₁ often grazes zero, so the plasmon can be many eV wide, and another zero could have counted. Its energy hasn't been tested against measurement."], "structure": {"cell": {"a": 4.727, "b": 17.346, "c": 4.609}, "sites": [["Ba", "4c", 0, 0.1055, 0.25], ["Pd", "4c", 0, 0.3126, 0.25], ["As", "4c", 0, 0.4618, 0.25], ["As", "4c", 0, 0.7498, 0.25]], "relaxed_in": "r²SCAN", "starting_structure": "a calculated one from the Materials Project"}, "values": {"unscreened_plasma_energy_of_free_electrons_eV": 3.79, "least_unscreened_plasma_energy_over_polarisations_eV": 2.03, "polarisation_of_plasmon_and_onset": "along c", "lowest_plasmon_eV": 12.11, "interband_onset_eV": null, "reflectance_percent": {"450 nm": 34, "550 nm": 42, "633 nm": 53, "650 nm": 54}, "permittivity_at_633_nm": {"ε1": -1.7, "ε2": 9.4}, "interband_ε2": {"0.5 eV": 52, "0.75 eV": 33, "1 eV": 21, "1.25 eV": 15, "1.5 eV": 13, "2 eV": 8.9, "3 eV": 7.9, "5 eV": 7.1}, "plasmonic_quality_−ε1/ε2_at_633_nm": 0.19, "colour_CIELAB": {"L*": 72, "a*": 7, "b*": 12, "C*": 14}, "sunlight_absorbed_by_an_opaque_piece_percent": 46, "daylight_through_a_10_nm_film_percent": 46, "width_of_hyperbolic_range_eV": 0.0, "absorption_of_a_small_sphere_in_water_um2_per_um3": {"400 to 700 nm": 24, "700 to 1350 nm": 7.0}, "mean_interband_ε2_from_800_to_2500_nm": 24}, "ground_state": {"method": "r²SCAN", "program": "dft", "energy_above_hull_meV_per_atom": 0, "magnetic_order": "none"}, "notes_on_the_results": {"notes": ["The free electrons' plasma energy is 3.79 eV (4.0 along a, 2.0 along b and 4.8 along c). The plasmon is given for light polarised along c, where the crystal conducts best. That polarisation's ε₁ first rises through zero at 2.96 eV, but with an ε₂ of 7.5 that is too damped to count as a plasmon. The lowest zero that is sharp, or has little loss, is the plasmon at 12.11 eV.", "For light polarised along c, the ε₂ of the transitions between bands is already over 1 at 0.3 eV, the lowest energy that is looked at, so no onset is given. A clear window, in which it stays under 1 just above the plasmon, is looked for only where the plasmon lies under 5 eV.", "At 633 nm, by axis, ε is −3.4 + 5.7i along a, 7.5 + 13i along b and −9.3 + 9.5i along c. Depending on the polarisation, it reflects 50% along a, 41% along b and 67% along c, a contrast of 26 points.", "Between 0.5 and 5 eV, a small sphere of it in water absorbs with its most prominent peak at 2.25 eV, where its cross-section for each volume is 30 μm² per μm³ and ε is −1.1 + 4.3i for the polarisation that absorbs most. By 5 eV that cross-section has risen further, to 53. The sphere's plasmon needs ε₁ near −3.5 and a small ε₂.", "From 0.61 eV to 2.95 eV, ε₁ is negative for one polarisation and positive for another, and that is the widest of several such stretches. But to count as hyperbolic it has to be larger in size than ε₂ in both, and no such range is 0.05 eV wide. Within that stretch it comes nearest at 1.44 eV, where ε is −9.4 + 10i along a, 9.4 + 13i along b and −15 + 17i along c."]}, "run_times": {"this_property": ["r²SCAN single point with independent-particle optics (8 atoms, 336 k-points, 74 empty bands): 31 min on 4 vCPUs (AMD EPYC)."]}}